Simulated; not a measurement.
{"formula": "CoZrSbO6", "space_group": "P4_2nm", "property": "piezoelectric response", "method": {"name": "r²SCAN+U (U = 2.3 eV on Co), from the Berry phases and stresses of strained cells, the Born charges and the vibrations at Γ, at 0 K, with those charges from Berry phases, and with the electronic permittivity in HSE06, in its magnetic order and averaged over that order's domains", "program": "dft", "known_error": "In our tests of r²SCAN on three crystals like wurtzite, d₃₃ was 2 to 20% from the measured one, and a soft crystal's coefficients, or those whose electrons' and atoms' parts largely cancel, can be much further off; none of those tests was on a magnet."}, "notes": ["Perturbation theory here doesn't take r²SCAN with spin, so the electronic permittivity, on which k² and g rest in part, is HSE06's. In our tests HSE06's electronic permittivity was 5% below the measured one in MnO, and 7 to 25% below PBEsol+U's in four oxides.", "The coefficients are the independent ones of one structural domain, in Voigt's notation, with x along a and y in the plane of a and b. e is for a held strain, and d for a free crystal. Both change sign in the inverted crystal.", "The values leave out spin–orbit coupling.", "The remaining notes are on the crystal's structure and ground state.", "In our tests on oxides, the gap in r²SCAN with a U missed measured ones by 0.5 eV on average, and was about as often too wide as too narrow.", "r²SCAN+U can choose the wrong magnetic order, or give one to a crystal that really has none."], "values": {"largest_longitudinal_e_C_per_m2": 0.49, "largest_longitudinal_d_pC_per_N": 2.1, "largest_shear_d_pC_per_N": 4.4, "size_of_hydrostatic_d_pC_per_N": 1.7, "largest_longitudinal_g_mV_m_per_N": 8.2, "largest_thickness_coupling_k2_percent": 0.3, "largest_shear_thickness_coupling_k2_percent": 0.6, "largest_clamped_film_e31f_C_per_m2": 0.53, "largest_harvesting_figure_GPa": 1.5, "e_C_per_m2": {"e15": -0.42, "e31": -0.46, "e33": 0.07}, "d_pC_per_N": {"d15": -4.4, "d31": -1.5, "d33": 1.3}, "elastic_constants_GPa": {"C11": 267, "C12": 172, "C13": 152, "C33": 395, "C44": 96.0, "C66": 191}}, "structure": {"cell": {"a": 4.704, "c": 9.405}, "sites": [["Co", "2a", 0, 0, 0], ["Zr", "2a", 0, 0, 0.3307], ["Sb", "2a", 0, 0, 0.6681], ["O", "4c", 0.1878, 0.1878, 0.832], ["O", "4c", 0.2008, 0.2008, 0.5089], ["O", "4c", 0.2029, 0.2029, 0.1654]], "relaxed_in": "r²SCAN+U (U = 2.3 eV on Co)", "starting_structure": "a calculated one from the Alexandria database"}, "ground_state": {"method": "r²SCAN+U", "program": "dft", "energy_above_hull_meV_per_atom": 79, "magnetic_order": "antiferromagnetic", "kind_of_order_is_decided_in_this_method": false}, "notes_on_the_results": {"notes": ["The longitudinal e is largest in size along any direction 56° from c, at −0.49 C/m². Of that, +0.03 comes from the electrons with the atoms held, and −0.52 from the atoms' shifts.", "A plate's most nearly longitudinal thickness vibration has a coupling k² of up to 0.3%, with the plate's normal along (x, y, z) = (0.85, 0.00, 0.53). Along it, the static permittivity with the cell held is 32.7, and the stiffness against stretching is 309 GPa. A shear thickness vibration's k² is up to 0.6%, with the normal along (x, y, z) = (0.49, 0.00, 0.87). Its motion is along (x, y, z) = (0.91, 0.00, −0.41), with an e of 0.32 C/m² in size and a stiffness at zero field of 89.0 GPa. The static permittivity along that normal is 23.2.", "In a film that its substrate holds in the plane, the transverse coefficient e₃₁,f, which is the charge on its faces for a stretch in the plane, is up to 0.53 C/m² in size, with the film's normal along (x, y, z) = (0.88, 0.00, 0.47). With that normal, e₃₁,f is +0.53 C/m² for a stretch along (x, y, z) = (−0.47, 0.00, 0.88), against +0.03 for one across that. Of the +0.53, −0.03 comes from the electrons with the atoms held, and +0.56 from the atoms' shifts, to which the vibration at 185 cm⁻¹ (45% O, 27% Zr and 20% Co, by kinetic energy) gives +0.34. The harvesting figure e₃₁,f²/ε is up to 1.5 GPa, with the normal along c, where e₃₁,f is 0.49 C/m² in size and the film's relative permittivity is 18.4.", "In size, the largest longitudinal d is 2.1 pC/N, along any direction 59° from c. The largest voltage coefficient g of a plate with electrodes on its faces, which is d over the free crystal's permittivity, both along its normal, is 8.2 mV m/N, along c. The largest shear coefficient of any cut is 4.4 pC/N in size, with the field along any direction normal to c, and the shear in a plane that contains the field. The hydrostatic coefficient, which is the polarisation that an equal pressure on all sides gives, is 1.7 pC/N in size. For a field along the polar axis, in whichever sense gives the larger result, the least of the three principal strain coefficients is −1.3 pC/N.", "For comparison, the crystal was relaxed again and calculated wholly in PBEsol, with a U of 3.32 eV on Co. Its volume there is the same. Its gap on the k-mesh is then 1.05 eV. That gives a largest longitudinal e of 0.71 C/m² and d of 3.3 pC/N. That relaxation, and any run in PBEsol with phonons or Berry phases, count in this record's times, but not in its values."]}, "run_times": {"this_property": ["r²SCAN+U finite-difference Γ-point phonons with their ground state (36 atoms, 32 k-points, spin-polarised): 1.7 h on 16 vCPUs (Intel Xeon).", "r²SCAN+U single point with Berry-phase polarisation, 64 runs (36 atoms, spin-polarised): from 54 s (54 k-points) to 4.2 min (112 k-points) on 16 vCPUs, summing to 2.2 h.", "HSE06 single point (36 atoms, 12 k-points, spin-polarised): 13 min on 16 vCPUs (Intel Xeon).", "HSE06 DFPT permittivity and Born charges with their ground state (36 atoms, 12 k-points, further k-points of its own for the field's response, spin-polarised): 18 min on 32 vCPUs (Intel Xeon).", "PBEsol+U single point, 2 runs (36 atoms, 24 k-points, spin-polarised): 25 to 58 s each on 4 vCPUs.", "PBEsol+U single point (36 atoms, 90 k-points, spin-polarised): 42 s on 16 vCPUs (Intel Xeon).", "PBEsol+U search for the lowest filling of the orbitals (36 atoms, 12 k-points, spin-polarised, light settings): 5.5 min on 4 vCPUs (Intel Xeon).", "PBEsol+U relaxation (36 atoms, 24 k-points, spin-polarised, 6 steps): 36 s on 16 vCPUs (Intel Xeon).", "PBEsol+U single point with band energies, 2 runs (36 atoms, 90 k-points, spin-polarised): 59 s (bands at 22 k-points) and 94 s (bands at 67 k-points) on 16 vCPUs (Intel Xeon).", "PBEsol+U DFPT Γ-point phonons, permittivity and Born charges with their ground state (36 atoms, 60 k-points, further k-points of its own for the field's response, spin-polarised): 22 min on 16 vCPUs (Intel Xeon).", "PBEsol+U single point with Berry-phase polarisation, 9 runs (36 atoms, 112 k-points, spin-polarised): 28 s to 2.0 min each on 16 vCPUs, summing to 11 min.", "Together these used 85 vCPU-hours."]}}